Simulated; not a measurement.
{"formula": "MgZnTeSe", "space_group": "R3m", "property": "point defect", "of": {"defect": "Cr on Mg's site"}, "method": {"name": "r²SCAN+rVV10 supercell at one k-point, searched from several starting structures in PBEsol, corrected for its size, and set against HSE06's band edges", "program": "VASP 6.6.1, with our DFT code for the band edges and the permittivity, and pydefect 0.10.1 for the correction", "known_error": "Twenty-nine levels of Ti to Cu, nearly all in tetrahedral semiconductors, were 0.2 eV from measured ones on average, but both in gaps of over 3.5 eV were 0.8 too high; formation energies were 0.5 eV off for Schottky and Frenkel pairs, nearly all in halides, and a like calculation of neutral oxygen vacancies was 0.8 eV off."}, "notes": ["Charges from +4 to −2 were calculated, in a supercell of 48 atoms whose images lie 11.3 Å apart. There, at one mean-value k-point, away from Γ, VASP relaxed 38 defect structures with PBEsol, and then, with r²SCAN+rVV10, the best at each charge that the defect held. A relaxation stops, often at its first step in the second functional, once it is predicted to gain under 4 meV more in the first or 8 meV in the second, and that gain is counted. One that runs out of steps may have up to 50 meV left. The size correction (after Kumagai and Oba) uses a static permittivity of 8.4.", "Where Cr has a partly filled d or f shell, its levels are less sure, since r²SCAN misplaces such a shell.", "The remaining notes are on the crystal's structure and ground state.", "The gap in r²SCAN+rVV10 is typically 20 to 30% too narrow, by our tests.", "With spin–orbit coupling a gap in r²SCAN+rVV10 is usually too narrow, so it needn't be nearer the real one than the gap without."], "caution": "Some of these results are doubtful; see the notes after them.", "values": {"host_band_gap_eV": 2.54, "stable_charges": [1, 0, -1], "transition_levels": [{"charges": "+1/0", "above_valence_band_eV": 0.28, "below_conduction_band_eV": 2.26}, {"charges": "0/-1", "above_valence_band_eV": 1.52, "below_conduction_band_eV": 1.02}], "formation_energy_with_fermi_level_at_valence_band_top_eV": {"+2": 1.25, "+1": 0.51, "0": 0.78, "-1": 2.3}, "formation_energy_with_fermi_level_in_mid_gap_eV": 0.78, "growth_for_these_energies": {"favours_the_defect": "most", "chemical_potentials_from_elements_at_0_K_eV": {"Cr": 0.0, "Mg": -1.5}, "in_equilibrium_with": ["the phases into which the crystal would decompose, in its place", "elemental Cr", "solid MgSe from the Materials Project", "solid Cr₃Se₄ from the Materials Project"]}, "unpaired_electrons": {"+1": 3, "0": 4, "-1": 5}, "capture_of_a_carrier": {"charge_before": -1, "captures": "hole", "zero_phonon_line_eV": 1.52, "relaxation_energy_eV": 0.2, "mean_phonon_energy_meV": 24, "huang_rhys_factor": 8.2, "classical_barrier_to_nonradiative_capture_eV": 2.18, "emission_peak_if_radiative_eV": 1.32, "emission_width_at_300_K_eV": 0.25}}, "structure": {"cell": {"a": 4.263, "c": 20.817}, "sites": [["Mg", "3a", 0, 0, 0], ["Zn", "3a", 0, 0, 0.4881], ["Te", "3a", 0, 0, 0.8654], ["Se", "3a", 0, 0, 0.37]], "relaxed_in": "r²SCAN+rVV10", "starting_structure": "a calculated one, made by putting other elements into a structure from the Materials Project or the Crystallography Open Database and relaxing it with the learned potential PET-OMat"}, "ground_state": {"method": "r²SCAN+rVV10", "program": "our DFT code", "energy_above_hull_meV_per_atom": 38, "magnetic_order": "none"}, "notes_on_the_results": {"notes": ["Aligned by the mean electrostatic potential, HSE06's valence-band top lies 0.27 eV below r²SCAN+rVV10's, and its conduction-band bottom 0.10 eV above r²SCAN+rVV10's, whose gap is 2.16 eV with the supercell's settings. These values leave out spin–orbit coupling, which narrows the ground state's gap by 0.25 eV. Unless it is said below, a deep level stays put while those edges move, so its depth changes by that edge's shift.", "At a charge of +1, with three unpaired electrons and 87% of the atoms' spin on one Cr, it has 3 Se at 2.48 Å and 1 Te at 2.70 Å, where Mg had 3 Se at 2.58 Å and 1 Te at 2.80 Å. At a charge of 0, with four unpaired electrons and 95% of the atoms' spin on one Cr, it has 3 Se at 2.57 Å and 1 Te at 2.73 Å, where Mg had 3 Se at 2.58 Å and 1 Te at 2.80 Å. At a charge of −1, with five unpaired electrons and 96% of the atoms' spin on one Cr, it has 3 Se at 2.60 Å and 1 Te at 2.78 Å, where Mg had 3 Se at 2.58 Å and 1 Te at 2.80 Å.", "These energies put the crystal 38 meV per atom above its competing phases of other formulas, so it is taken as level with them, which narrows the chemical potentials' range or fixes them.", "At a charge of −1 the defect can capture a hole from the valence-band top, which frees 1.52 eV. The atoms then move, by 2.5 amu^½ Å in mass-weighted distance, and give 0.20 eV to phonons, so the emission peaks at 1.32 eV. Of that relaxation, 0.09 eV is the correction for the cell's size, mostly for the ions' polarisation beyond it. The motion and its forces are only those within the cell. By the forces that set off that motion, the phonons' mean energy is 24 meV, and so the Huang–Rhys factor is 8.2. That makes the band 0.16 eV wide at half its height in the cold, and 0.25 eV at 300 K. The two states' parabolas cross 2.2 eV up, which is the classical barrier to capture without light. Any error in HSE06's gap passes into these energies. Stiff modes rule the phonons' mean energy, so the Huang–Rhys factor is a lower bound. This isn't the light of a transition within Cr's own d or f shells, which wasn't calculated. In our tests in GaN, this method's emission peaks were 0.15 to 0.9 eV too low.", "With the Fermi level at the valence-band top, the formation energy is 4.50 eV at a charge of +4 and 7.32 eV at −2. By these runs those charges are never stable, and in a larger cell the defect may not keep them.", "With the Fermi level less than 0.24 eV below the conduction-band bottom its energy is below zero, so it would form until it had pushed the Fermi level back.", "At a charge of +2, where it isn't stable, the last carriers may be the band's own, which only so small a cell holds near the defect. Only the nearest neighbours are listed, so longer bonds may be left out. HSE06 often makes so wide a gap too narrow, by a few tenths of an eV or, in the widest, by over 2 eV, so levels may lie further from one edge or both than is given, and one just inside the true gap may be missed. The edges' error also passes into the formation energies of charged states, and of those with a shallow or localised carrier."]}, "run_times": {"this_property": ["Our DFT code, r²SCAN single point, 2 runs (4 atoms): 8 s (108 k-points) and 24 s (392 k-points) on 4 vCPUs.", "Our DFT code, r²SCAN single point with band energies, 2 runs (4 atoms, 108 k-points): 4 s (bands at 3 k-points) and 12 s (bands at 68 k-points) on 4 vCPUs (Intel Xeon).", "Our DFT code, HSE06 single point (4 atoms, 108 k-points): 14 s on 16 vCPUs (AMD EPYC).", "Our DFT code, r²SCAN single point with band energies (4 atoms, 196 k-points, bands at 4 k-points): 7 s on 4 vCPUs (AMD EPYC).", "Our DFT code, r²SCAN DFPT Γ-point phonons, permittivity and Born charges with their ground state (4 atoms, 196 k-points, further k-points of its own for the field's response): 57 s on 4 vCPUs (AMD EPYC).", "pydefect, finite-size charge corrections, 41 runs: 2 to 4 s each on 4 vCPUs, summing to 1.7 min.", "Its runs, timed or not, include those on the perfect crystal, and any on an element, but not those behind its hull of competing phases."]}}